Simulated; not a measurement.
{"subject": "Diffusion of one Bi adatom on W(110)", "series": ["Adatoms on W(110), in which the adatom changes", "Bi adatoms on metals' bcc (110) faces, in which the substrate's metal changes"], "substrate": "The cell has W₆₄ and one adatom, in 10.95 × 10.95 Å at 109°, and is 22.2 Å high. It was cut from the bcc crystal (a = 3.162 Å in r²SCAN+rVV10), with close-packed rows along x, and its lowest 32 atoms are held. The clean slab was relaxed in each semilocal method, also from one random shake, which found nothing lower by over 0.02 eV. No other reconstruction was tried, whatever the real face does.", "method": {"r²SCAN+rVV10": "Plane-wave PAW in the DFT code, with a cutoff of 450 eV (the middle of a smooth one), 3 × 3 k-points centred on Γ, Gaussian smearing of 0.15 eV extrapolated to zero, and a dipole correction. Sites and saddles were run without spin, unless a test of each found a lower magnetic state. Each site and saddle is converged to 0.03 eV/Å on DFT's own forces, and each saddle's DFT curvature along its path is negative or nearly zero, unless a doubt says otherwise. Forces had an SCF tolerance of 1e-6 eV an atom, which is looser than the default. Each energy had the default, and the program's search for lower electronic states.", "PBEsol": "Converged in the same way at its own lattice constant (-0.2%), with a cutoff of 420 eV. Its points began at r²SCAN+rVV10's, and it had no search of its own for other sites or paths.", "RPBE": "Converged in the same way at its own lattice constant (+1.1%), with a cutoff of 420 eV. Its points began at r²SCAN+rVV10's, and it had no search of its own for other sites or paths.", "search": "The learned potential PET-MAD-S v1.6.0 and then PET-OMAD-S v1.0.0, corrected to this case's 10 r²SCAN+rVV10 points, proposed the structures. From 6 unlike places it found 1 site and traced 2 paths between sites, and 2 exchanges with one surface atom, of which DFT followed the lowest if it came within about 0.6 eV of the hops. Every energy here is DFT's, but which sites a saddle joins, and the stability of each point in other directions, rest on that corrected potential. An exchange that DFT didn't follow can still end far below the adatom's lowest site.", "left_out": "The energies have no zero-point or thermal part, and no spin–orbit coupling. The cell is neutral, and the surface has no defects but those named."}, "known_errors": ["Against 87 measured barriers on flat faces, mostly of metals, r²SCAN+rVV10's median error is 26% (0.08 eV), more often too high than too low, which misses our mark of 20%. Between cases that share an adatom or a substrate and differ by over 0.1 eV, it has the right order in 169 of 186 pairs, with a mean error of 47% of the mean difference. The measurements have errors too, and those of different laboratories sometimes differ severalfold. On the 67 that all three have, the median errors are 25% in r²SCAN+rVV10, 26% in PBEsol and 19% in RPBE.", "Against 26 measured adsorption energies of metal atoms, nearly all on metals, r²SCAN+rVV10's median error is 26% (0.53 eV; always guessing the measured median gives 15%), and it binds too strongly in 21. That misses our mark of 10%.", "A harder search from other starts, begun on another potential, was made for 24 random cases of this sort. It changed none of 31 barriers by over 0.03 eV, and 2 more had a value in only one of the searches. Rearranged structures are only met by chance, and it met one over 0.1 eV below the usual search's lowest in 1 of those cases. In one its lowest site was 1.6 eV (20%) higher.", "In 15 random cases on flat metals, two more layers with a finer k-mesh and more vacuum changed barriers by a mean of 0.01 eV (2% of their mean size) and at most 0.03 eV, and adsorption energies by a mean of 0.04 eV (1% or less of their mean size) and at most 0.14 eV. In 1 case the larger cell gave no barrier. In one more the two cells' lowest sites were unlike structures, 2.8 eV apart.", "In 11 random cases on flat metals, a wider cell changed barriers by a mean of 0.01 eV (3% of their mean size) and at most 0.07 eV, and adsorption energies by a mean of 0.04 eV (1% of their mean size) and at most 0.11 eV. In one more the two cells' lowest sites were unlike structures, 1.1 eV apart."], "meanings": "An adsorption energy is from the clean slab and the free atom, and is negative where the atom binds. A barrier for hopping is the highest saddle on the lowest route that was found from the adatom's lowest site to a copy of it, less that site's energy. A structure counts as rearranged, and not as a site, if an atom of the slab has left its place, or if the adatom lies over 2 Å below where it would touch the slab from above (by covalent radii).", "energies_eV": {"barrier for hopping, in the easiest direction": {"r²SCAN+rVV10": 0.573, "PBEsol": 0.555, "RPBE": 0.501}, "adsorption energy": {"r²SCAN+rVV10": -4.539, "PBEsol": -4.743, "RPBE": -3.869}}, "agreement_between_methods": ["The barrier for hopping spans 0.072 eV among these 3 methods, or 13% of their mean size.", "The adsorption energy spans 0.874 eV among these 3 methods, or 20% of their mean size.", "They agree on the sign of each energy that more than one of them gives."], "rates_per_second": {"about": "At 25, 100, 250 and 400 °C, for crossing one copy of that saddle from the site that its barrier counts from, by transition-state theory with no tunnelling or recrossing. Every method takes r²SCAN+rVV10's prefactors, which treat the adatom alone, on a held slab, as a quantum harmonic oscillator. The prefactors haven't been checked against measurements, and an error of 0.1 eV in a barrier changes a rate 49-fold at 25 °C and 5.6-fold at 400 °C.", "hopping, in the easiest direction": {"prefactor": "1.5e12, 1.5e12, 1.5e12, 1.5e12 (from vibrations of 1.3, 2.2 and 3.7 THz at the site, and 1.9 and 3.8 THz across the saddle)", "r²SCAN+rVV10": "3.0e2, 2.7e4, 4.4e6, 7.5e7", "PBEsol": "6.1e2, 4.7e4, 6.6e6, 1.0e8", "RPBE": "5.0e3, 2.5e5, 2.2e7, 2.6e8", "fastest_over_slowest": "16, 9.4, 4.9, 3.5"}}, "routes_in_r²SCAN+rVV10": {"barrier for hopping, in the easiest direction": "Routes of this height span the whole plane. On the corrected potential one of them has 1 move, of 2.7 Å, and advances by (2.7, 0.0) Å."}, "sites_and_saddles_in_r²SCAN+rVV10": {"lowest site": {"place": "a long bridge (the lattice's own site)", "nearest_neighbours_A": "2 W at 2.81, 2 W at 3.14", "height_over_the_clean_slab's_outermost_atom_A": 2.27, "most_displaced_atom_of_the_slab": "W, by 0.08 Å", "adatom's_Bader_charge_e": -0.2, "adatom's_Hirshfeld_moment_muB": 0.0, "change_in_the_work_function_eV": -0.18, "atoms_around_the_adatom_A": "Bi 0.00 0.00 0.00; W 0.96 1.36 -2.26; W -0.96 -1.36 -2.26; W -1.82 1.29 -2.22; W 1.82 -1.29 -2.22; W 0.00 0.00 -4.43"}, "saddle of the hop": {"energy_over_the_lowest_site_eV": 0.573, "place": "a short bridge", "nearest_neighbours_A": "2 W at 2.77", "height_over_the_clean_slab's_outermost_atom_A": 2.38, "most_displaced_atom_of_the_slab": "W, by 0.09 Å", "adatom's_Bader_charge_e": -0.12, "adatom's_Hirshfeld_moment_muB": 0.0, "change_in_the_work_function_eV": -0.21, "adatom's_rough_share_of_the_motion_along_the_path": 0.97, "atoms_around_the_adatom_A": "Bi 0.00 0.00 0.00; W 1.45 0.02 -2.36; W -1.45 -0.02 -2.36; W 0.45 2.57 -2.34; W -0.45 -2.57 -2.34; W 2.29 -2.58 -2.36; W -2.29 2.58 -2.36"}}, "clean_surface": {"work_function_eV": {"r²SCAN+rVV10": 4.98, "PBEsol": 4.91, "RPBE": 4.67}, "top_layer's_d_band_centre_from_the_Fermi_level_eV": {"r²SCAN+rVV10": {"W": 0.0}}}, "free_atom": {"moment_muB": {"r²SCAN+rVV10": 3.0, "PBEsol": 3.0, "RPBE": 3.0}}, "run_times": ["r²SCAN+rVV10 relaxation of a bulk metal in the DFT code (1 atoms): 9 s on 8 vCPUs (AMD EPYC).", "r²SCAN+rVV10 relaxation of a clean slab (64 atoms): 432 s on 16 vCPUs (AMD EPYC).", "search for sites and paths on the learned potential PET-MAD-S v1.6.0 (65 atoms): 321 s on 8 vCPUs (AMD EPYC).", "r²SCAN+rVV10 single points that steer the search in the DFT code, 2 runs (65 atoms): 62 to 133 s each on 16 vCPUs (AMD EPYC, AMD EPYC 9755).", "search for sites and paths on the learned potential PET-OMAD-S v1.0.0, corrected to the DFT points so far, 3 runs (65 atoms): 88 to 266 s each on 8 vCPUs (AMD EPYC, Intel Xeon).", "r²SCAN+rVV10 points that settle a minimum, and its search for lower states, in the DFT code (65 atoms): 553 s on 16 vCPUs (AMD EPYC).", "r²SCAN+rVV10 points that settle a saddle, and its search for lower states, in the DFT code (65 atoms): 649 s on 16 vCPUs (AMD EPYC).", "r²SCAN+rVV10 single point of a clean slab, with the search for lower states, in the DFT code (64 atoms): 322 s on 16 vCPUs (AMD EPYC).", "r²SCAN+rVV10 states of a free atom in the DFT code (1 atoms): 44 s on 8 vCPUs (AMD EPYC).", "r²SCAN+rVV10 single points for the adatom's vibrations in the DFT code, 2 runs (65 atoms): 360 to 383 s each on 16 vCPUs (AMD EPYC 9755).", "PBEsol relaxation of a bulk metal in the DFT code (1 atoms): 8 s on 8 vCPUs (AMD EPYC).", "PBEsol relaxation of a clean slab, 2 runs (64 atoms): 22 to 196 s each on 16 vCPUs (AMD EPYC).", "PBEsol single point of a clean slab, with the search for lower states, in the DFT code (64 atoms): 198 s on 16 vCPUs (AMD EPYC).", "PBEsol states of a free atom in the DFT code (1 atoms): 13 s on 8 vCPUs (AMD EPYC).", "PBEsol points that settle a minimum, and its search for lower states, in the DFT code (65 atoms): 647 s on 16 vCPUs (Intel Xeon).", "PBEsol points that settle a saddle, and its search for lower states, in the DFT code (65 atoms): 225 s on 16 vCPUs (AMD EPYC).", "RPBE relaxation of a bulk metal in the DFT code (1 atoms): 7 s on 8 vCPUs (AMD EPYC).", "RPBE relaxation of a clean slab, 2 runs (64 atoms): 18 to 209 s each on 16 vCPUs (AMD EPYC).", "RPBE single point of a clean slab, with the search for lower states, in the DFT code (64 atoms): 231 s on 16 vCPUs (AMD EPYC).", "RPBE states of a free atom in the DFT code (1 atoms): 14 s on 8 vCPUs (AMD EPYC).", "RPBE points that settle a minimum, and its search for lower states, in the DFT code (65 atoms): 308 s on 16 vCPUs (AMD EPYC).", "RPBE points that settle a saddle, and its search for lower states, in the DFT code (65 atoms): 251 s on 16 vCPUs (AMD EPYC)."]}